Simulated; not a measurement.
{"formula": "V2MnGe", "space_group": "Ama2", "property": "magnetic moments under pressure", "method": {"name": "r²SCAN, from cells of slightly less and more volume with the shape and atoms relaxed, at 0 K", "program": "dft", "known_error": "In our tests of r²SCAN on three strongly magnetic metals, the net moment's fall with pressure was within 12% of the measured one in two of them, but three times too small in YFe₂, and in 29 crystals whose d ln m/d ln V was 1 or more, another meta-GGA found no magnetic order in half, and typically differed by a factor of two in the rest."}, "notes": ["r²SCAN can give V, Cr or Mn moments that are too large, or that the real metal lacks, and may then make it far too soft. In one test, on ten metals in which a third or more of the atoms were of those elements and had at least 1 μB, three bulk moduli were 24 to 43% below the measured ones, and the rest within 18%.", "The remaining notes are on the crystal's structure and ground state.", "r²SCAN can give a metal moments that are too large, or that the real one lacks, and can choose the wrong order."], "values": {"log_moment_slope_with_log_volume": 3.14, "hydrostatic_bulk_modulus_GPa": 136}, "structure": {"cell": {"a": 4.693, "b": 6.672, "c": 6.641}, "sites": [["V", "4a", 0, 0, 0], ["V", "4b", 0.25, 0.122, 0.3741], ["Mn", "4b", 0.25, 0.3748, 0.1224], ["Ge", "4b", 0.25, 0.2477, 0.749]], "relaxed_in": "r²SCAN", "starting_structure": "a guess, made by putting other elements into another crystal's structure, and relaxing or resizing it with learned potentials"}, "ground_state": {"method": "r²SCAN", "program": "dft", "energy_above_hull_meV_per_atom": 14, "magnetic_order": "ferrimagnetic"}, "notes_on_the_results": {"notes": ["With 2% less and more volume (steps of 0.02 in ln V), and the shape and atoms relaxed, in the same magnetic order, the pressure changes by +2.79 and −2.66 GPa, which is a bulk modulus of 136 GPa. Each 1% of volume changes a by 0.36%, b by 0.33% and c by 0.31%.", "The integral of the spin density's size, which is 1.09 μB per atom, changes by −6.70% when squeezed and by +5.88% when stretched, so d ln m/d ln V is 3.14. The net moment changes by −0.036 and +0.019 μB per formula unit."]}, "run_times": {"this_property": ["r²SCAN relaxation in a fixed cell, 6 runs (8 atoms, 864 k-points, spin-polarised): from 28 s (2 steps) to 60 s (4 steps) on 16 vCPUs (AMD EPYC), summing to 4.0 min."]}}